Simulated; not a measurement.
{"formula": "La2TiO5", "space_group": "Pnma", "property": "relaxed structure and formation energy", "method": {"name": "r²SCAN", "program": "dft", "known_error": "On oxides and halides in our tests, it missed measured formation enthalpies by 0.07 eV per atom and volumes by 1% on average. Its competing phases and elements may have used one too. Put on one zero, their energies agreed within 0.13 meV per atom in nine of ten, but about one magnetic run in fifty ended in another state."}, "notes": ["A learned potential took the relaxation's first steps, and DFT finished it. No distortion of lower symmetry was looked for, except any that an order of spins or orbitals brings, so the crystal may be unstable against one.", "The hull is built from a list of measured and predicted phases of these elements, in the same method. Most of those were relaxed by a learned potential and then loosely by DFT, which in a few left the potential's cell as it was.", "In our tests the cohesive energies of 22 transition metals missed by 0.4 eV per atom on average, and a compound carries its elements' errors in proportion.", "A label such as La1 counts that element's sites, in the structure's order.", "The formation energy is relative to double hcp La, ω-Ti (lower in r²SCAN than its usual form) and O₂ molecules.", "Our list of phases has no other structure of this formula, so none was compared.", "In a wide-gap oxide of Ti, V, Nb, Ta, Mo or W, the gap in r²SCAN is typically 0 to 15% below the measured edge of absorption, by our tests."], "values": {"formation_energy_eV_per_atom": -3.678, "energy_above_hull_meV_per_atom": 0, "cohesive_energy_eV_per_atom": 7.02, "band_gap_eV": 3.84, "gap_is_direct": false, "least_direct_gap_eV": 4.01, "density_g_per_cm3": 5.44, "volume_Å3_per_atom": 15.49, "magnetic_order": "none", "dimensions_of_bonding": 3, "is_polar": false, "nearest_neighbours_Å": {"Ti–O": 1.78, "La–O": 2.38}, "neighbours": {"La1": "7 O at 2.38 to 2.59 Å", "La2": "8 O (7 at 2.45 to 2.53 and 1 at 3.26 Å) [distorted LaO₈ cube]", "Ti": "5 O at 1.78 to 2.03 Å [TiO₅ square pyramid]", "O1": "1 Ti at 1.78 Å and 3 La (2 at 2.52 and 1 at 3.26 Å)", "O2 and O4": "1 Ti at 1.88 to 1.89 Å and 3 La at 2.39 to 2.53 Å", "O3": "2 Ti at 2.03 Å (152° apart) and 2 La at 2.53 and 2.59 Å", "O5": "4 La (1 at 2.38, 1 at 2.45 and 2 at 2.46 Å)"}, "shortest_distances_of_other_pairs_Å": {"La–Ti": 3.47, "La–La": 3.85, "Ti–Ti": 3.93}, "lowest_mixture_of_other_formulas": [{"formula": "La4Ti3O12", "space_group": "R-3", "share_of_atoms": 0.792, "formation_energy_eV_per_atom": -3.647, "structure_is_from": "the Materials Project"}, {"formula": "La2O3", "space_group": "P-3m1", "share_of_atoms": 0.208, "formation_energy_eV_per_atom": -3.683, "structure_is_from": "the Materials Project"}], "energy_above_that_mixture_meV_per_atom": -24}, "measured": ["Measured at 293 K: a = 11.007 Å, b = 3.944 Å and c = 11.400 Å (Kasunič et al., Acta Crystallographica B, 2009; COD 2104426). The relaxed volume is 0.2% larger. In the measured cell, the relaxed fractional coordinates put every atom within 0.08 Å of its measured place.", "Measured: density 5500 kg/m³.", "Measured: volume 15.32 Å³/atom (diffraction).", "Measured: volume 15.46 Å³/atom (293 K, diffraction).", "Measured: volume 15.47 Å³/atom (diffraction)."], "structure": {"cell": {"a": 11.038, "b": 3.929, "c": 11.431}, "sites": [["La", "4c", 0.096, 0.25, 0.2157], ["La", "4c", 0.1364, 0.25, 0.5608], ["Ti", "4c", 0.1935, 0.25, 0.8722], ["O", "4c", 0.0385, 0.25, 0.8299], ["O", "4c", 0.2264, 0.25, 0.0337], ["O", "4c", 0.2618, 0.25, 0.3758], ["O", "4c", 0.2811, 0.25, 0.7298], ["O", "4c", 0.4915, 0.25, 0.102]], "relaxed_in": "r²SCAN", "before_relaxation": {"source": "a measured one from the Crystallography Open Database", "space_group": "Pnma", "cell": {"a": 11.007, "b": 3.944, "c": 11.4}, "sites": [["La", "4c", 0.0956, 0.25, 0.2139], ["La", "4c", 0.1359, 0.25, 0.5618], ["Ti", "4c", 0.1937, 0.25, 0.8738], ["O", "4c", 0.0377, 0.25, 0.8301], ["O", "4c", 0.225, 0.25, 0.0309], ["O", "4c", 0.2612, 0.25, 0.3691], ["O", "4c", 0.277, 0.25, 0.727], ["O", "4c", 0.4908, 0.25, 0.0997]]}}, "notes_on_the_results": {"notes": ["Through its 7 O, La1 shares edges with 7 La and 2 Ti, and corners with 3 Ti. Through its 8 O, La2 shares edges with 9 La and 3 Ti. Through its 5 O, Ti shares edges with 5 La, and corners with 3 La and 2 Ti (Ti–O–Ti 152°).", "The relaxed crystal is itself among the listed phases, one from the Materials Project, and the Materials Project or the COD lists a sample in its space group.", "No moments survive from a start with parallel spins.", "The band gap is indirect, from a point near k = (0.25, 0.32, 0) to Γ. The least direct gap lies at Γ. Here k is in the reciprocal axes of the conventional cell."]}, "run_times": {"relaxation_and_ground_state": ["The learned potential PET-MAD, first guess at the structure, which DFT may not use (32 atoms): 21 s on 4 vCPUs (Intel Xeon).", "r²SCAN single point (32 atoms, 20 k-points, spin-polarised): 8 s on 16 vCPUs (AMD EPYC).", "r²SCAN single point (32 atoms, 90 k-points): 48 s on 4 vCPUs (Intel Xeon 6975P-C).", "r²SCAN relaxation (32 atoms, 20 k-points, 6 steps): 93 s on 4 vCPUs (Intel Xeon Platinum 8259CL).", "r²SCAN single point with band energies, 2 runs (32 atoms, 20 k-points): 20 s (bands at 14 k-points) and 46 s (bands at 59 k-points) on 4 vCPUs (AMD EPYC 9R45).", "Together these used 17 vCPU-minutes."]}}